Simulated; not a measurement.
{"property": "adsorption energy", "adsorbate": "AlH3(NMe3)", "adsorbate_name": "trihydrido(trimethylamine)aluminium", "adsorbate_formula": "C3H12AlN", "surface": "bare Mo(110)", "series": ["Adsorption of compounds of Al on bare Mo(110), changing the ligands", "Adsorption of AlH3(NMe3) on the close-packed faces of bare metals, changing the metal", "Adsorption of AlH3(NMe3) on the metals, nitrides and oxides that meet in selective deposition, changing the surface"], "definition": "The energy of the slab with one adsorbate, less those of the relaxed clean slab and the free adsorbate, so that a negative one means binding. It has no zero-point, thermal or spin–orbit term.", "method": "Plane-wave PAW DFT, with a dipole correction and Gaussian smearing of 0.2 eV, extrapolated to none. r²SCAN+rVV10 relaxed the slabs at a cutoff of 570 eV with a Γ-centred 3×3 mesh. rev-vdW-DF2 and vdW-DF2 each relaxed the lowest structure and its references again, with no search of its own (so a looser form may be lower in it) and with the slab scaled to its own lattice, at 510 eV (570 for vdW-DF2). The free adsorbate is in a box, at Γ with 0.01 eV of smearing, relaxed from a conformer that the learned potential OrbMol chose. The DFT code's cutoffs are the middle of a smooth edge, and its single points have its search for lower electronic states. The slab's runs have no spin.", "slab": "The slab was cut from the bulk crystal, with 4 atomic layers. The lowest 2 are held at the bulk's places. Its cell has 64 Mo, and one adsorbate on one side, which is 0.89 per nm².", "search": "The learned potential PET-MAD with D3 and another learned potential proposed poses from 240 starts and 48 further moves. DFT took a few steps in 8 trials, and went on to relax 3. The search was for the whole molecule, and didn't look for its reactions, whose products may lie much lower. Starts were put in contact, so a barrier may lie between the gas and a structure here.", "known_errors": "Against 16 measured energies of NH₃ and small organic molecules on Cu, Ag, Au and Pt, r²SCAN+rVV10 failed our check. It missed them by 0.22 eV on average (31% of their mean), always binding too strongly, and changes between like cases by 0.22 eV (42%). The other methods' errors in the energies were 11% in rev-vdW-DF2, 34% in vdW-DF2 and 55% in RPBE (4 cases). None of those adsorbates had Al. Against the RPA on its own structures, on Cu, Ru, Mo and TiN, r²SCAN+rVV10 bound molecules more strongly by 0.42 eV on average (44%, in 38 cases), and atoms and radicals by 0.45 eV (12%, in 17). rev-vdW-DF2 did so by 21% and 13%. In 70 random cases, two searches that were at least as thorough as this one differed by over 0.05 eV in five (by up to 1.2 eV, or about 50%), and in a sixth only one of them found a minimum with the molecule whole. So a lower structure is missed in a few per cent or more. In 25 cases, 1.3 to 2 times the area moved the energy by 0.02 eV on average (1%), and 0.19 at most. On ten metallic faces two more held layers moved CO's and O's energies by 0.06 eV on average (2%), and by 0.13 at most.", "adsorption_energy_eV": {"r²SCAN+rVV10": -3.95, "rev-vdW-DF2": -3.55, "vdW-DF2": -2.41}, "agreement": "The 3 functionals agree on the sign. They span 1.54 eV, or 39% of r²SCAN+rVV10's value.", "lower_product_from_another_start": {"about": "So in r²SCAN+rVV10 the whole adsorbate is at best metastable. The barrier to this wasn't calculated and may be high, and other products may lie lower.", "binding": "It is split into C3H11AlN (bonded to the surface's Mo) and H (bonded to the surface's Mo). Within the adsorbate 1 Al–H bond opened.", "energy_from_the_same_zero_eV": {"r²SCAN+rVV10": -4.14, "rev-vdW-DF2": -3.7, "vdW-DF2": -2.43}}, "log10_of_the_desorption_rate_per_s": {"about": "Only an estimate, which takes the binding energy for the barrier. Its prefactor of 1e16 per second is assumed, and could be off by two or three powers of ten. Each 0.1 eV of error in the energy is about another, and r²SCAN+rVV10 mostly binds too strongly, so the true rate is probably higher, and may lie outside the range. A reaction may come first.", "150 °C": {"r²SCAN+rVV10": -31, "range_over_the_functionals": [-31, -13]}, "300 °C": {"r²SCAN+rVV10": -19, "range_over_the_functionals": [-19, -5]}}, "in_r²SCAN+rVV10": {"geometry": {"about": "A bond here is a distance within 0.4 Å of the sum of two covalent radii, or 0.3 Å with H.", "binding": "Its Al is bonded to 3 Mo of the surface; 3 of its H are each bonded to 1 Mo of the surface.", "bonds_to_the_surface": {"adsorbate Al (which had bonds to 3 H and 1 N) to surface Mo": {"ang": [2.58, 2.58, 2.63], "bond_index_ICOBI": [0.37, 0.37, 0.31]}, "adsorbate H (which had bonds to 1 Al) to surface Mo": {"ang": [1.84, 1.84, 1.85], "bond_index_ICOBI": [0.33, 0.33, 0.33]}}, "height_of_its_lowest_Al_over_the_outermost_Mo_ang": 1.97, "its_most_changed_bonds_free_and_adsorbed_ang": {"Al–H": [[1.603, 1.79], [1.601, 1.779], [1.602, 1.778]], "Al–N": [[2.04, 1.992]]}, "largest_move_in_the_slab_but_for_H_ang": {"Mo": 0.13}, "shortest_distance_to_its_periodic_images_ang": 6.73}, "parts_of_the_energy_eV": {"straining_the_slab": 0.21, "straining_the_adsorbate": 0.87, "joining_the_two_in_those_shapes": -5.03}, "rVV10's_term_within_the_whole_eV": -0.5, "bader_charges_e": {"net_on_the_adsorbate's_atoms": 0.0, "at_its_closest_bonds_before_and_after": {"adsorbate Al (which had bonds to 3 H and 1 N)": [2.32, 2.02], "adsorbate H (which had bonds to 1 Al)": [-0.78, -0.67], "surface Mo": [-0.07, 0.02]}}, "dipole_of_the_free_adsorbate_debye": 5.29, "work_function_clean_and_covered_eV": [4.74, 2.81], "d_band_centre_of_the_clean_site_from_the_fermi_level_eV": {"Mo": -0.22}, "structure": {"about": "In Å, from the slab's nearest atom, with z along the outward normal.", "cell_ang": [[10.891, 0.0, 0.0], [-3.63, 10.268, 0.0], [0.0, 0.0, 28.0]], "adsorbate": ["Al 1.39 1.00 1.93", "H -0.02 -0.08 1.83", "H 2.85 -0.04 1.88", "H 1.94 2.68 1.84", "C 2.51 1.67 4.47", "N 1.27 1.08 3.92", "C 1.09 -0.29 4.47", "C 0.11 1.92 4.28", "H 3.36 1.06 4.16", "H 2.64 2.68 4.06", "H 2.45 1.71 5.56", "H 1.94 -0.91 4.16", "H 1.04 -0.24 5.56", "H 0.18 -0.72 4.07", "H 0.01 1.99 5.37", "H 0.24 2.92 3.86", "H -0.80 1.49 3.85"], "nearest_atoms_of_the_slab": ["Mo 0.00 0.00 0.00", "Mo 1.87 2.64 0.00", "Mo 2.87 -0.05 0.03", "Mo -2.70 0.02 -0.04", "Mo 0.94 5.18 -0.04", "Mo 4.61 2.58 -0.06", "Mo 0.97 -2.57 -0.06", "Mo 3.70 -2.58 -0.03", "Mo 5.53 0.01 -0.03", "Mo -0.88 2.60 -0.05", "Mo 3.69 5.16 -0.05", "Mo -1.77 -2.56 -0.05"]}}, "as_the_other_functionals_relaxed_it": {"rev-vdW-DF2": {"lattice_longer_by_percent": 0.1, "bond_from_its_Al_to_Mo_ang": 2.59}, "vdW-DF2": {"lattice_longer_by_percent": 2.7, "bond_from_its_Al_to_Mo_ang": 2.65}}, "orbital_levels_from_the_vacuum_eV": {"about": "An empty level within 1.2 eV of the vacuum is left out.", "r²SCAN+rVV10": {"free_adsorbate": {"highest_filled": -6.37}}}, "runs_below": "They are those on the slab with its adsorbate, and any that ran out of memory. The references' had like inputs, and are left out with their warnings. The first steps were stopped after six on purpose, which the DFT code can call a failure.", "run_times": ["relaxations with a learned potential, and not DFT (81 atoms): 40 s on one shared H100.", "search for poses with the learned potential PET-MAD-S 1.6.0 and D3 (81 atoms): 759 s on 16 vCPUs (AMD EPYC).", "r²SCAN+rVV10 first steps from several poses in the DFT code, 3 runs (81 atoms): 669 to 2,411 s each on 8 vCPUs (AMD EPYC).", "r²SCAN+rVV10 relaxation, 3 runs (81 atoms): 192 to 1,285 s each on 8 vCPUs (AMD EPYC).", "run in the DFT code that needed more memory, 2 runs: 310 to 618 s each on 8 vCPUs (AMD EPYC).", "r²SCAN+rVV10 single point (81 atoms): 399 s on 16 vCPUs (AMD EPYC).", "r²SCAN+rVV10 single point (81 atoms): 621 s on 8 vCPUs (AMD EPYC).", "rev-vdW-DF2 relaxation, 2 runs (81 atoms): 1,024 to 1,060 s each on 8 vCPUs (AMD EPYC).", "rev-vdW-DF2 single point, 2 runs (81 atoms): 136 to 154 s each on 8 vCPUs (AMD EPYC).", "vdW-DF2 relaxation, 2 runs (81 atoms): 1,058 to 1,788 s each on 8 vCPUs (AMD EPYC).", "vdW-DF2 single point, 2 runs (81 atoms): 91 to 101 s each on 16 vCPUs (AMD EPYC)."]}